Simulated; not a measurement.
{"material": "amorphous SiO₂/largely crystalline HfO₂ with an oxide layer of 75% Na and 25% Tb", "family": "dipole layers between amorphous silica and largely crystalline hafnia", "design": {"dopant": "Na", "codopant": "Tb", "share": 25}, "added_cations_1e14_per_cm2": {"Na": 5.44, "Tb": 1.81}, "method": "Learned potentials made this structure. NEP89 quenched the two films, and PET-MAD relaxed them, and then, with every mass set to 25 u, melted the middle of the stack at 5000 K, held it at 3200 K for 4.5 ps, cooled it to 1400 K in 9 ps and then to 100 K, and relaxed it. r²SCAN in our DFT code at 500 eV (PAW, Γ point, dipole correction) then relaxed it for up to 12 steps, towards 0.12 eV/Å. Atoms tagged 0 stayed where the potentials put them, and those tagged 2 moved as one body. The undoped stacks' and crystalline oxides' values were calculated beforehand in our DFT code, with the same PAW files. A threshold shift is the vacuum step of a blank, which is the same stack with a layer of HfO₂, less this stack's. The learned potential is poor for open 4f shells, so it melted Y in place of Tb, and only the DFT relaxation tells the two apart. There Tb is trivalent, with its 4f electrons held in the core, so their levels are left out of the gap.", "check_against_measurements": "This method missed its check: for six elements, differences between mean shifts were 0.32 V off, where 0.25 was allowed and predicting no change gives 0.44. That supports a large change's direction, and not its size. The other quantities are unchecked. No measured shift was compared for Na. No measured shift was compared for Tb.", "limits": "There is no silicon channel, gate metal or fixed charge, and the layer was put at the interface by hand. The potentials have no explicit long-range electrostatics. PET-MAD's energies favour large dipoles more than r²SCAN's do, so it probably exaggerates differences between layers. The slab's free faces can set its gap. The melt's height is fixed by an assumed volume for each oxide, which the added thickness mostly repeats.", "note": "This is one small glass. Its step scatters from glass to glass by 0.6 to 1.2 V, depending on the layer, so only the mean of many is a prediction. A state's shares are as our DFT code divides it among the atoms, and another division would give other shares.", "caution": "Some of these results are doubtful; see the notes after them.", "zero_of_the_shifts": "The blank only adds HfO₂ to HfO₂, which should shift nothing, yet its vacuum step lies 0.26 ± 0.05 V from that of the stack with no layer, for an unknown cause. So the zero of these shifts is unsure by about that much, and those from the blank were mostly more negative than the measured ones.", "threshold_shift_of_all_cells_V": {"mean": -1.317, "standard_error": 0.083, "cells": 126, "mean_from_the_stack_with_no_layer": -1.059}, "r2SCAN": {"vacuum_step_hafnia_less_silica_eV": -0.005, "slab_gap_eV": 3.551, "highest_filled_state_shares": {"Si": 0.05, "O": 0.94, "Hf": 0.0, "Na": 0.01, "Tb": 0.0}, "lowest_empty_state_shares": {"Si": 0.0, "O": 0.46, "Hf": 0.53, "Na": 0.0, "Tb": 0.01}, "threshold_shift_V": -0.392, "largest_force_left_eV_per_angstrom": 0.11, "dopants": {"Na": {"effective_coordination_number": 4.21, "oxygen_bond_angstrom": 2.362, "share_of_its_oxygens_on_Si": 0.75, "share_of_its_oxygens_on_Hf": 0.4}, "Tb": {"effective_coordination_number": 6.08, "oxygen_bond_angstrom": 2.288, "share_of_its_oxygens_on_Si": 0.09, "share_of_its_oxygens_on_Hf": 0.91}}, "Si_O_Si_bridges": 42, "oxygens_on_one_Si": 12, "O_O_bonds": 0}, "structure_from_the_learned_potentials": {"cell_angstrom": [10.5, 10.5, 29.0], "elements": "Si O O Si Si Si Si O O Si Si O Si O O O O O O Si O O Si O O O O Si O Si O Si O O O O O O Si O O O Si O Si O Si Si O Si O Si Si O O Si O O O O O O O Si O Si O O O O O O O O O O Hf O O O O O O Hf Hf O Hf Hf Hf Hf O Hf O O Hf Hf Hf O O O O O O Hf Hf O O O O O O O Hf O O Hf O O O O O Hf O Hf O O O O O O O Hf O Hf O Hf Hf O O O Hf O Hf Hf O Na Na O Na Na O Na Tb Tb O O O Na", "tags": "11100111110010101000110110011010100010101011100001110010100110110111010111121121121111111211121121112122112111212211122121112212122112112111221111111111111111", "positions_angstrom": [[9.594, 1.047, 13.235], [4.045, 4.046, 10.565], [2.825, 1.132, 13.849], [3.596, 3.694, 6.445], [5.059, 10.08, 8.265], [8.501, 4.648, 11.532], [5.321, 2.512, 15.851], [8.892, 0.601, 11.79], [0.49, 1.82, 12.993], [10.462, 8.736, 13.41], [6.963, 6.134, 8.033], [6.933, 4.547, 8.323], [9.452, 9.83, 10.9], [4.485, 0.013, 5.055], [8.387, 4.225, 13.047], [4.47, 0.942, 7.569], [1.401, 3.101, 15.169], [0.477, 1.61, 7.712], [4.698, 9.013, 7.117], [1.615, 8.083, 6.904], [4.478, 1.86, 17.055], [10.424, 5.969, 9.123], [4.222, 6.594, 6.398], [10.0, 4.328, 10.992], [7.581, 3.593, 10.675], [10.227, 4.294, 7.054], [6.672, 10.283, 8.432], [4.702, 9.239, 11.364], [2.47, 3.471, 12.708], [5.058, 1.201, 6.052], [9.384, 7.593, 13.726], [3.952, 9.093, 5.654], [10.108, 10.455, 9.568], [4.401, 7.62, 5.117], [2.312, 8.982, 5.695], [0.42, 6.954, 6.832], [4.665, 3.945, 15.519], [8.428, 6.353, 7.33], [4.062, 2.874, 9.413], [5.656, 6.439, 7.141], [0.111, 9.118, 11.793], [4.059, 3.789, 7.993], [4.27, 0.392, 13.946], [3.091, 1.708, 9.754], [7.048, 3.192, 9.188], [4.502, 2.638, 5.601], [7.608, 0.792, 7.533], [0.862, 3.185, 7.529], [8.03, 2.126, 8.404], [7.264, 7.54, 10.757], [9.851, 10.151, 14.023], [0.68, 4.824, 10.014], [9.959, 5.845, 7.571], [2.048, 3.235, 6.429], [8.334, 8.735, 10.573], [10.395, 0.1, 7.966], [6.73, 7.097, 9.298], [1.39, 3.783, 8.956], [3.802, 5.15, 5.797], [4.641, 9.689, 9.766], [4.932, 0.002, 12.456], [8.996, 0.065, 7.104], [0.814, 7.286, 17.114], [3.116, 4.622, 11.761], [0.916, 9.347, 7.705], [1.816, 2.438, 13.757], [5.678, 2.415, 9.488], [5.994, 8.204, 11.536], [6.688, 1.162, 6.217], [1.866, 5.395, 10.935], [2.917, 7.122, 7.313], [7.935, 6.188, 11.37], [3.438, 7.604, 20.334], [9.489, 3.037, 16.769], [8.049, 0.879, 17.486], [6.802, 0.306, 23.945], [8.486, 3.736, 15.006], [7.064, 8.338, 15.322], [8.732, 6.082, 22.305], [8.912, 7.242, 20.002], [1.527, 2.872, 18.171], [9.996, 4.042, 21.564], [2.455, 5.39, 16.865], [7.793, 3.054, 18.116], [2.092, 6.667, 18.637], [8.368, 4.646, 19.22], [4.642, 8.66, 19.15], [4.495, 5.33, 16.993], [0.206, 2.356, 20.637], [5.329, 5.882, 22.815], [6.577, 8.546, 19.951], [5.628, 2.328, 21.013], [3.825, 10.421, 19.802], [3.642, 9.474, 22.773], [7.202, 0.005, 19.02], [10.35, 5.918, 20.883], [7.668, 7.66, 21.599], [5.517, 7.05, 17.893], [6.92, 2.824, 16.11], [10.067, 9.484, 16.74], [6.714, 4.884, 23.789], [1.89, 0.429, 17.01], [0.434, 7.583, 22.069], [5.562, 9.925, 22.755], [7.086, 6.102, 18.978], [9.868, 5.215, 15.557], [7.476, 2.749, 21.855], [6.322, 6.125, 20.965], [5.345, 1.483, 14.536], [3.591, 5.241, 19.04], [2.054, 2.545, 21.69], [8.3, 6.99, 17.433], [2.806, 0.617, 21.517], [6.127, 7.953, 22.925], [9.182, 9.817, 19.296], [9.81, 8.106, 18.143], [5.778, 9.746, 17.749], [6.447, 0.338, 21.138], [4.688, 4.169, 21.792], [6.17, 4.545, 18.012], [3.575, 6.614, 23.317], [3.073, 4.181, 20.679], [3.946, 2.532, 19.846], [8.5, 6.846, 15.371], [8.61, 9.34, 22.216], [9.954, 0.874, 21.66], [8.53, 1.836, 14.112], [8.966, 2.469, 23.894], [4.532, 6.717, 15.505], [1.902, 5.708, 21.282], [4.522, 1.36, 22.341], [0.815, 4.24, 16.772], [0.82, 8.098, 19.573], [8.244, 0.998, 22.775], [3.305, 8.259, 17.635], [10.304, 9.323, 21.018], [8.368, 4.125, 22.99], [0.566, 5.355, 18.959], [1.363, 0.839, 19.769], [6.521, 1.939, 19.242], [2.525, 7.741, 22.073], [1.52, 9.672, 21.821], [2.978, 1.419, 18.316], [5.327, 8.383, 16.162], [3.29, 8.615, 11.609], [7.975, 10.451, 15.466], [5.508, 5.398, 13.874], [7.29, 5.37, 15.154], [6.672, 1.786, 12.08], [3.445, 6.893, 10.12], [1.373, 8.482, 14.073], [2.094, 0.122, 10.855], [10.29, 0.988, 17.701], [1.769, 9.008, 16.117], [4.144, 9.592, 14.928], [3.94, 5.726, 12.481], [9.322, 2.209, 19.291], [3.179, 7.428, 13.5]]}, "structure_after_r2SCAN": {"cell_angstrom": [10.5, 10.5, 29.0], "elements": "Si O O Si Si Si Si O O Si Si O Si O O O O O O Si O O Si O O O O Si O Si O Si O O O O O O Si O O O Si O Si O Si Si O Si O Si Si O O Si O O O O O O O Si O Si O O O O O O O O O O Hf O O O O O O Hf Hf O Hf Hf Hf Hf O Hf O O Hf Hf Hf O O O O O O Hf Hf O O O O O O O Hf O O Hf O O O O O Hf O Hf O O O O O O O Hf O Hf O Hf Hf O O O Hf O Hf Hf O Na Na O Na Na O Na Tb Tb O O O Na", "tags": "11100111110010101000110110011010100010101011100001110010100110110111010111121121121111111211121121112122112111212211122121112212122112112111221111111111111111", "positions_angstrom": [[9.805, 1.02, 13.21], [4.105, 4.073, 10.52], [2.98, 1.171, 13.777], [3.596, 3.694, 6.445], [5.059, 10.08, 8.265], [8.538, 4.636, 11.513], [5.488, 2.547, 15.786], [9.004, 0.543, 11.829], [0.67, 1.814, 12.862], [10.627, 8.681, 13.336], [6.963, 6.134, 8.033], [6.933, 4.547, 8.323], [9.532, 9.792, 10.892], [4.485, 0.013, 5.055], [8.338, 4.135, 12.998], [4.47, 0.942, 7.569], [1.489, 3.097, 15.089], [0.477, 1.61, 7.712], [4.698, 9.013, 7.117], [1.615, 8.083, 6.904], [4.65, 1.865, 16.969], [10.418, 5.959, 9.125], [4.222, 6.594, 6.398], [10.065, 4.364, 11.039], [7.65, 3.587, 10.629], [10.227, 4.294, 7.054], [6.672, 10.283, 8.432], [4.793, 9.284, 11.37], [2.596, 3.537, 12.686], [5.058, 1.201, 6.052], [9.471, 7.615, 13.644], [3.952, 9.093, 5.654], [10.111, 10.469, 9.559], [4.401, 7.62, 5.117], [2.312, 8.982, 5.695], [0.42, 6.954, 6.832], [4.827, 3.978, 15.457], [8.428, 6.353, 7.33], [4.087, 2.876, 9.406], [5.656, 6.439, 7.141], [0.235, 9.073, 11.719], [4.059, 3.789, 7.993], [4.429, 0.446, 13.887], [3.114, 1.716, 9.76], [7.056, 3.19, 9.176], [4.502, 2.638, 5.601], [7.608, 0.792, 7.533], [0.862, 3.185, 7.529], [8.03, 2.126, 8.404], [7.321, 7.534, 10.752], [10.15, 10.138, 13.985], [0.719, 4.843, 10.015], [9.959, 5.845, 7.571], [2.048, 3.235, 6.429], [8.415, 8.701, 10.555], [10.395, 0.1, 7.966], [6.754, 7.089, 9.306], [1.39, 3.783, 8.956], [3.802, 5.15, 5.797], [4.648, 9.655, 9.756], [5.095, 0.073, 12.4], [8.996, 0.065, 7.104], [0.941, 7.248, 17.067], [3.203, 4.676, 11.711], [0.916, 9.347, 7.705], [1.95, 2.461, 13.685], [5.694, 2.409, 9.47], [6.069, 8.226, 11.53], [6.688, 1.162, 6.217], [1.932, 5.424, 10.896], [2.917, 7.122, 7.313], [7.966, 6.175, 11.376], [3.614, 7.612, 20.288], [9.637, 3.101, 16.742], [8.212, 0.903, 17.434], [6.949, 0.318, 23.884], [8.636, 3.748, 14.972], [7.235, 8.37, 15.304], [8.879, 6.094, 22.244], [9.096, 7.29, 19.963], [1.712, 2.871, 17.998], [10.143, 4.054, 21.503], [2.629, 5.412, 16.798], [7.957, 3.089, 18.081], [2.256, 6.675, 18.594], [8.52, 4.691, 19.18], [4.791, 8.674, 19.091], [4.66, 5.386, 16.911], [0.35, 2.365, 20.606], [5.477, 5.894, 22.754], [6.733, 8.548, 19.88], [5.77, 2.346, 20.959], [3.966, 10.428, 19.73], [3.79, 9.486, 22.712], [7.354, 0.033, 18.951], [10.494, 5.922, 20.828], [7.816, 7.672, 21.538], [5.69, 7.088, 17.808], [7.08, 2.846, 16.061], [10.223, 9.479, 16.668], [6.861, 4.896, 23.728], [2.081, 0.388, 16.968], [0.581, 7.595, 22.008], [5.709, 9.937, 22.694], [7.226, 6.127, 18.914], [10.02, 5.236, 15.442], [7.623, 2.761, 21.794], [6.478, 6.135, 20.899], [5.508, 1.548, 14.45], [3.758, 5.256, 18.984], [2.201, 2.558, 21.629], [8.471, 6.996, 17.39], [2.953, 0.629, 21.456], [6.275, 7.965, 22.864], [9.357, 9.853, 19.231], [9.968, 8.126, 18.096], [5.923, 9.776, 17.694], [6.594, 0.35, 21.076], [4.835, 4.181, 21.73], [6.324, 4.579, 17.945], [3.723, 6.626, 23.256], [3.225, 4.192, 20.618], [4.093, 2.542, 19.789], [8.653, 6.857, 15.328], [8.758, 9.352, 22.155], [10.102, 0.886, 21.599], [8.795, 1.815, 14.143], [9.114, 2.482, 23.833], [4.708, 6.764, 15.416], [2.05, 5.72, 21.221], [4.67, 1.372, 22.28], [0.972, 4.29, 16.705], [0.992, 8.114, 19.506], [8.391, 1.01, 22.714], [3.458, 8.234, 17.581], [10.448, 9.32, 20.968], [8.515, 4.137, 22.929], [0.744, 5.328, 18.909], [1.527, 0.904, 19.693], [6.689, 1.966, 19.194], [2.673, 7.753, 22.012], [1.668, 9.684, 21.76], [3.145, 1.433, 18.234], [5.49, 8.433, 16.098], [3.388, 8.693, 11.706], [8.25, 10.405, 15.45], [5.657, 5.402, 13.78], [7.44, 5.4, 15.103], [6.906, 1.83, 12.239], [3.584, 6.958, 10.219], [1.51, 8.329, 14.01], [2.171, 0.151, 10.944], [10.476, 1.02, 17.651], [1.904, 8.972, 16.044], [4.312, 9.643, 14.859], [4.069, 5.79, 12.375], [9.486, 2.248, 19.24], [3.403, 7.428, 13.533]]}, "notes_on_the_results": {"known_limit": "Where our DFT code holds a lanthanide's 4f shell in the core, it uses pslibrary's PAW files with an added f projector. That projector was set by agreement with VASP, so a repeat in VASP isn't wholly independent. "}, "run_times": ["melt and quench of 2 cells with the learned potential PET-MAD, 64 runs (158 atoms): 2,491 to 6,196 s each on 4 vCPUs (AMD EPYC, Intel Xeon).", "r²SCAN relaxation in our DFT code, 127 runs (158 atoms): 100 to 1,220 s each on 16 vCPUs (AMD EPYC, Intel Xeon).", "HSE06 single point in our DFT code, 4 runs (158 atoms): 748 to 918 s each on 16 vCPUs (Intel Xeon)."]}